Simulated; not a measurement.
{"formula": "Sr2La2CoW2O12", "space_group": "R-3m", "property": "band gap", "method": {"name": "HSE06, without phonons or spin–orbit coupling, but for the values that name the coupling", "program": "dft", "known_error": "In our tests on 44 magnetic insulators of 3d metals, HSE06 missed the measured gap, mostly an edge of absorption, by 0.7 eV on average, and was usually too wide."}, "notes": ["The least direct gap is taken within one spin.", "Excitations within a partly filled d shell can absorb light far below this gap.", "That is with the moments along c, and is only an estimate, since a magnet's band edges may be other states in the two methods.", "Coordinates of k are in the reciprocal axes of the conventional cell.", "The remaining notes are on the crystal's structure and ground state.", "r²SCAN+U can choose the wrong magnetic order, or give one to a crystal that really has none."], "caution": "The crystal's structure or ground state is in some doubt; see the notes after the results.", "values": {"band_gap_eV": 2.93, "gap_type": "indirect", "valence_top_at": "zone-boundary point k = (0.5, 0, 0.5)", "conduction_bottom_at": "Γ", "least_direct_gap_eV": 3.15, "least_direct_gap_at": "zone-boundary point k = (0.5, 0, 0.5)", "band_gap_with_spin_orbit_eV": 2.9, "sizes_of_the_largest_moments_within_atomic_spheres_μB": {"Co": 2.6}}, "structure": {"cell": {"a": 5.587, "c": 26.788}, "sites": [["Sr", "6c", 0, 0, 0.1356], ["La", "6c", 0, 0, 0.2923], ["Co", "3a", 0, 0, 0], ["W", "6c", 0, 0, 0.4222], ["O", "18h", 0.1558, 0.8442, 0.6261], ["O", "18h", 0.1651, 0.8349, 0.212]], "relaxed_in": "r²SCAN+U (U = 2.3 eV on Co and 3 eV on W)", "starting_structure": "a calculated one from the Open Quantum Materials Database"}, "ground_state": {"method": "r²SCAN+U", "program": "dft", "energy_above_hull_meV_per_atom": 37, "band_gap_eV": 2.31, "band_gap_with_spin_orbit_eV": 2.28, "magnetic_order": "ferromagnetic", "kind_of_order_is_decided_in_this_method": false}, "notes_on_the_results": {"notes": ["Both edges belong to the minority spin.", "The gap with spin–orbit coupling is HSE06's, less the 0.03 eV that the coupling takes from the gap in r²SCAN+U on this structure.", "The remaining notes are on the crystal's structure and ground state.", "The magnetic order is undecided, since the lowest states are too close to rank with confidence.", "The gap depends on the order: in r²SCAN+U and on the same k-points, another state, with opposed spins and no net moment, has a gap that is 0.20 eV wider."]}, "run_times": {"this_property": ["HSE06 single point, with its SCF unconverged (19 atoms, 32 k-points, spin-polarised): 52 s on 16 vCPUs (Intel Xeon).", "HSE06 single point (19 atoms, 32 k-points, spin-polarised): 96 s on 16 vCPUs (AMD EPYC).", "Together these used 39 vCPU-minutes."]}}